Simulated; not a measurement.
{"formula": "C18H18Br2O10", "space_group": "P-1", "property": "band gap", "method": {"name": "HSE06, without phonons or spin–orbit coupling, but for the values that name the coupling", "program": "dft", "known_error": ""}, "notes": ["HSE06's band edges were sought on its k-mesh, at points where the ground state's bands lie at or near their edges, and where its own levels pointed to a narrower gap. So a place that symmetry doesn't fix is usually taken from those bands, and is only rough.", "Coordinates of k are in the reciprocal axes of the conventional cell."], "structure": {"cell": {"a": 4.226, "b": 10.176, "c": 11.984, "alpha": 110.01, "beta": 97.43, "gamma": 97.27}, "sites": [["C", "2i", -0.0061, 0.1798, 0.1849], ["C", "2i", 0.0263, 0.0382, 0.157], ["C", "2i", 0.1895, 0.2841, 0.2902], ["C", "2i", 0.2448, -0.0005, 0.2312], ["C", "2i", 0.3205, 0.935, 0.5888], ["C", "2i", 0.3512, 0.3605, 0.977], ["C", "2i", 0.407, 0.4154, 0.8777], ["C", "2i", 0.4102, 0.2474, 0.3635], ["C", "2i", 0.4434, 0.1049, 0.3362], ["H", "2i", -0.0203, 0.8745, 0.4535], ["H", "2i", 0.1242, 0.0413, 0.9238], ["H", "2i", 0.1112, 0.3735, 0.9997], ["H", "2i", 0.2354, 0.6902, 0.8662], ["H", "2i", 0.2145, 0.3631, 0.7984], ["H", "2i", 0.3578, 0.6031, 0.1479], ["H", "2i", 0.3725, 0.249, 0.9497], ["H", "2i", 0.4315, 0.8566, 0.2643], ["H", "2i", 0.4406, 0.6716, 0.5564], ["O", "2i", 0.1398, 0.8324, 0.4939], ["O", "2i", 0.2242, 0.792, 0.8899], ["O", "2i", 0.2609, 0.8613, 0.2014], ["O", "2i", 0.2883, 0.0623, 0.613], ["O", "2i", 0.4043, 0.5643, 0.9173], ["Br", "2i", 0.1355, 0.4762, 0.3322]], "relaxed_in": "r²SCAN+rVV10", "starting_structure": "a measured one from the Crystallography Open Database"}, "values": {"band_gap_eV": 3.72, "gap_type": "indirect", "valence_top_at": "near k = (−0.5, 0.29, 0.26)", "conduction_bottom_at": "zone-boundary point k = (0, 0, 0.5)", "least_direct_gap_eV": 3.91, "least_direct_gap_at": "zone-boundary point k = (0, 0.5, −0.5)", "band_gap_with_spin_orbit_eV": 3.72}, "ground_state": {"method": "r²SCAN+rVV10", "program": "dft", "energy_above_hull_meV_per_atom": 218, "band_gap_eV": 2.98, "magnetic_order": "none"}, "notes_on_the_results": {"notes": ["Spin–orbit coupling doesn't change the gap in r²SCAN on this structure, and so is taken not to change HSE06's.", "The remaining notes are on the crystal's structure and ground state.", "Its volume ends 6% smaller than in the measured structure from which it began. The calculation leaves out thermal and zero-point expansion."]}, "run_times": {"this_property": ["HSE06 single point with band energies (48 atoms, 24 k-points, bands at 5 k-points): 57 s on 32 vCPUs (Intel Xeon).", "r²SCAN single point, 2 runs (48 atoms): 10 s (24 k-points) and 21 s (96 k-points) on 16 vCPUs (Intel Xeon).", "r²SCAN single point with band energies, 2 runs (48 atoms, 24 k-points): 19 s (bands at 44 k-points) and 51 s (bands at 108 k-points) on 16 vCPUs (Intel Xeon).", "r²SCAN+SOC single point with band energies (48 atoms, 24 k-points, with a search for the band edges over many further k-points): 37 s on 16 vCPUs (Intel Xeon).", "Together these used 67 vCPU-minutes.", "Of these, the runs added for a study of the band edges with spin–orbit coupling (methods run: r²SCAN, r²SCAN+SOC) used 37 vCPU-minutes.", "A calculation may also rest on runs that weren't added for it."]}}